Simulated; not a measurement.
{"formula": "MgNi3N", "space_group": "Pm-3m", "property": "relaxed structure and formation energy", "method": {"name": "r²SCAN", "program": "dft", "known_error": "On compounds other than oxides and halides in our tests, it missed measured formation enthalpies by 0.06 eV per atom and volumes by 1.6% on average. Its competing phases and elements may have used any of our builds. Put on one zero, their energies agreed within 0.13 meV per atom in nine of ten, but about one magnetic run in fifty ended in another state."}, "notes": ["A learned potential took the relaxation's first steps, and DFT finished it. No distortion of lower symmetry was looked for, except any that an order of spins or orbitals brings, so the crystal may be unstable against one.", "The hull is built from a list of measured and predicted phases of these elements, in the same method. Most of those were relaxed by a learned potential and then loosely by DFT, which in a few left the potential's cell as it was.", "In our tests the cohesive energies of 22 transition metals missed by 0.4 eV per atom on average, and a compound carries its elements' errors in proportion.", "The states at the Fermi level are averaged over about 0.1 eV.", "The formation energy is relative to hcp Mg, ferromagnetic fcc Ni and N₂ molecules.", "Our list of phases has no other structure of this formula, so none was compared."], "structure": {"cell": {"a": 3.777}, "sites": [["Mg", "1a", 0, 0, 0], ["Ni", "3c", 0, 0.5, 0.5], ["N", "1b", 0.5, 0.5, 0.5]], "relaxed_in": "r²SCAN", "before_relaxation": {"source": "a calculated one from the Alexandria database", "space_group": "Pm-3m", "cell": {"a": 3.806}, "sites": [["Mg", "1a", 0, 0, 0], ["Ni", "3c", 0, 0.5, 0.5], ["N", "1b", 0.5, 0.5, 0.5]]}}, "values": {"formation_energy_eV_per_atom": -0.201, "energy_above_hull_meV_per_atom": 107, "cohesive_energy_eV_per_atom": 4.29, "band_gap_eV": 0.0, "states_at_fermi_level_per_eV_per_atom": 0.58, "unenhanced_sommerfeld_coefficient_mJ_per_K2_per_mol_of_atoms": 1.37, "density_g_per_cm3": 6.61, "volume_Å3_per_atom": 10.78, "magnetic_order": "none", "dimensions_of_bonding": 3, "is_polar": false, "nearest_neighbours_Å": {"Ni–N": 1.89, "Mg–Ni": 2.67}, "neighbours": {"Mg": "12 Ni at 2.67 Å [cuboctahedron]", "Ni": "2 N at 1.89 Å (180° apart), 4 Mg at 2.67 Å and 8 Ni at 2.67 Å", "N": "6 Ni at 1.89 Å [NNi₆ octahedron]"}, "shortest_distances_of_other_pairs_Å": {"Mg–Mg": 3.78}, "lowest_mixture_of_other_formulas": [{"formula": "Ni", "share_of_atoms": 0.6}, {"formula": "Mg3N2", "space_group": "Ia-3", "share_of_atoms": 0.333, "formation_energy_eV_per_atom": -0.922, "structure_is_from": "the Materials Project"}, {"formula": "N2", "space_group": "Pa-3", "share_of_atoms": 0.067, "formation_energy_eV_per_atom": -0.016, "structure_is_from": "the Materials Project"}], "energy_above_that_mixture_meV_per_atom": 107}, "notes_on_the_results": {"notes": ["The relaxed crystal is itself among the listed phases, one built by analogy with a form of Ni₃ZnN.", "No lower state came from starting with parallel or opposed spins."]}, "run_times": {"relaxation_and_ground_state": ["The learned potential PET-OMat, first guess at the structure, which DFT may not use (5 atoms): 11 s on 4 vCPUs (AMD EPYC).", "r²SCAN single point, 12 runs: from 6 s (5 atoms, 256 k-points, spin-polarised) to 36 s (10 atoms, 432 k-points, spin-polarised, light settings) on 4 vCPUs (Intel Xeon), summing to 3.1 min.", "r²SCAN relaxation (5 atoms, 686 k-points, 5 steps): 7 s on 4 vCPUs (Intel Xeon).", "r²SCAN single point with band energies (5 atoms, 864 k-points, bands at 140 k-points): 14 s on 4 vCPUs (Intel Xeon).", "Together these used 15 vCPU-minutes."]}}